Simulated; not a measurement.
{"formula": "Nb4AuInC2", "space_group": "P-6m2", "property": "Mössbauer parameters", "of": {"nucleus": "197Au"}, "method": {"name": "r²SCAN", "program": "dft", "known_error": "Those of linear gold(I) were 11 to 38% too small, and those of square-planar gold(III) up to 1.9 mm/s off, most of all where the measured one is near zero."}, "notes": ["Spin–orbit coupling is left out, which can move the gradients at and beside Au and In. In our tests it moved some heavy elements' by next to nothing, and Bi's in Bi₂Se₃ by over half.", "The line was fitted to shifts from −1.47 to +2.45 mm/s, so one outside that range may be further off."], "values": {"sites": {"Au": {"isomer_shift_mm_per_s": null, "quadrupole_splitting_mm_per_s": -3.76, "Vzz_1e21_V_per_m2": -35.4, "asymmetry": 0, "Vzz_axis": "along c"}}}, "structure": {"cell": {"a": 3.177, "c": 14.081}, "sites": [["Nb", "2g", 0, 0, 0.3278], ["Nb", "2h", "1/3", "2/3", 0.1589], ["Au", "1a", 0, 0, 0], ["In", "1d", "1/3", "2/3", 0.5], ["C", "2i", "2/3", "1/3", 0.2423]], "relaxed_in": "r²SCAN", "starting_structure": "a calculated one from the Open Quantum Materials Database"}, "ground_state": {"method": "r²SCAN", "program": "dft", "energy_above_hull_meV_per_atom": 4, "magnetic_order": "none"}, "notes_on_the_results": {"notes": ["The parameters are for atoms at rest. Velocities are for the γ ray of 77.3 keV. The splitting has the sign of eQVzz, for the ground level's tabulated quadrupole moment Q of +547 mb (Stone, IAEA, INDC(NDS)-0833, 2021).", "At Au the isomer shift comes out as +4.67 mm/s.", "By Löwdin's projections in the DFT code, Au's d orbitals hold 9.55 electrons, and dxy + dx²−y² − (dxz + dyz)/2 − dz² is +0.09, with z along the axis of Vzz. These counts move charge from anions to cations, so they compare only between sites with like neighbours, and to about 0.03 electron. A positive imbalance makes Vzz more positive, but uneven p orbitals, which aren't counted, often outweigh it.", "The isomer shift is against a source in Pt, from the density at the nucleus by a straight line that is fitted to the measured shifts of 12 sites. It misses those by nearly a fifth of their range, so the shift isn't given as a value."]}, "run_times": {"this_property": ["r²SCAN single point with electric field gradients (8 atoms, 4,056 k-points): 2.4 min on 4 vCPUs (Intel Xeon).", "r²SCAN single point with electric field gradients on a coarser k-mesh as a check (8 atoms, 2,000 k-points): 42 s on 4 vCPUs (Intel Xeon).", "r²SCAN single point (8 atoms, 1,024 k-points): 26 s on 4 vCPUs (AMD EPYC).", "Together these used 14 vCPU-minutes."]}}